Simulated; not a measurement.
{"formula": "KCeUS4", "space_group": "Imma", "property": "band gap", "method": {"name": "HSE06, without phonons or spin–orbit coupling", "program": "dft", "known_error": "We have no test on such magnets, and in our tests on four magnetic dioxides of actinides HSE06 missed the measured gap by 0.3 eV on average."}, "notes": ["The least direct gap is taken within one spin.", "HSE06's band edges were sought on its k-mesh, at points where the ground state's bands lie at or near their edges, and where its own levels pointed to a narrower gap. So a place that symmetry doesn't fix is usually taken from those bands, and is only rough.", "HSE06 with spin–orbit coupling isn't set up here for magnets.", "Spin–orbit coupling, which is left out, splits a partly filled f shell, and may change this gap markedly.", "Coordinates of k are in the reciprocal axes of the conventional cell.", "The remaining notes are on the crystal's structure and ground state.", "r²SCAN leaves the 4f electron of trivalent Ce at the Fermi level, which can make an insulator a metal. A partly filled 4f shell has several states in r²SCAN, and a calculation can end in one that is up to 0.1 eV per atom above the lowest.", "A partly filled 5f shell has several states in r²SCAN, and a calculation can end in one that is up to 0.1 eV per atom above the lowest, with another gap and another ranking of the magnetic orders.", "The ground state's moments on uranium are the spins alone, without the orbital moments that spin–orbit coupling brings. The real moments on uranium, and their order, may be quite different, or they may vanish.", "r²SCAN puts the filled 5f levels of uranium too high and the empty ones too low, so the real gap may be much wider than r²SCAN's.", "The ground state's two gaps alone don't show whether spin–orbit coupling has inverted the bands.", "r²SCAN+rVV10 can choose the wrong magnetic order, or give one to a crystal that really has none."], "caution": "The crystal's structure or ground state is in some doubt; see the notes after the results.", "structure": {"cell": {"a": 8.396, "b": 8.626, "c": 11.968}, "sites": [["K", "4e", 0, 0.25, 0.6274], ["Ce", "4a", 0, 0, 0], ["U", "4c", 0.25, 0.25, 0.25], ["S", "8h", 0, 0.0448, 0.2385], ["S", "8i", 0.2208, 0.25, 0.0257]], "relaxed_in": "r²SCAN+rVV10", "starting_structure": "a calculated one from the Alexandria database"}, "values": {"band_gap_eV": 2.42, "gap_type": "indirect", "valence_top_at": "Γ", "conduction_bottom_at": "near k = (0.5, 0, 0)", "least_direct_gap_eV": 2.51, "least_direct_gap_at": "Γ", "band_gap_with_spin_orbit_eV": null}, "ground_state": {"method": "r²SCAN+rVV10", "program": "dft", "energy_above_hull_meV_per_atom": 109, "band_gap_eV": 0.19, "band_gap_with_spin_orbit_eV": 0.12, "magnetic_order": "ferrimagnetic", "kind_of_order_is_decided_in_this_method": false}, "notes_on_the_results": {"notes": ["Both edges belong to the majority spin.", "The remaining notes are on the crystal's structure and ground state.", "The magnetic order is undecided, since the runs disagree on how the lowest states rank.", "A run with spin–orbit coupling can settle in several states, so it was started both afresh and from the saved density of a run without the coupling. The start from the density gives the values with the coupling, since it ended 37 meV per Ce or uranium atom below the fresh start, which had no gap, or one under 0.05 eV. The run without the coupling on the same k-mesh was started from the saved density too, since a fresh one doesn't reliably find the ground state. These starts can't rule out a still lower state. Each run that read the density was on the DFT code, and its time includes a repeat of the run that saved it."]}, "run_times": {"this_property": ["HSE06 single point with band energies, 2 runs (14 atoms, 16 k-points, bands at 3 k-points, spin-polarised): 5.6 to 17 min each on 16 vCPUs (Intel Xeon).", "PBEsol+U single point, with its SCF unconverged (14 atoms, 9 k-points, spin-polarised): 4.5 min on 4 vCPUs (Intel Xeon).", "PBEsol+U single point, 2 runs (14 atoms, 9 k-points, spin-polarised): 27 s to 6.3 min each on 4 vCPUs (Intel Xeon).", "PBEsol+U search for the lowest filling of the orbitals (14 atoms, 9 k-points, spin-polarised, light settings): 4.6 min on 4 vCPUs (Intel Xeon).", "Together these used 7.0 vCPU-hours."]}}